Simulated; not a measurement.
{"formula": "C17H20N2", "space_group": "P2_1", "property": "spin–orbit splittings at the band edges", "method": {"name": "r²SCAN with spin–orbit coupling", "program": "dft", "known_error": "In our tests on 11 semiconductors with no atom heavier than tellurium, r²SCAN's split-off energies were typically 5% under the measured ones (in Carrier and Wei, arXiv:cond-mat/0403409), while its gaps are usually too narrow, and its spin splittings have had only one test against measurement (Sakano et al., arXiv:1205.3005)."}, "notes": ["The bands, and so the gap, were made self-consistent with spin–orbit coupling, with no atom moved.", "Coordinates of k are in the reciprocal axes of the conventional cell.", "The remaining notes are on the crystal's structure and ground state.", "In a crystal of molecules, the gap in r²SCAN+rVV10 was typically 35 to 45% narrower than by G₀W₀ in our tests."], "values": {"r²SCAN_gap_without_the_coupling_eV": 2.78, "r²SCAN_gap_with_the_coupling_eV": 2.78, "valence_top_at": "zone-boundary point k = (0, 0, 0.5)", "conduction_bottom_at": "near k = (0.33, 0.33, −0.17)", "valence_spin_splitting_meV": 0, "valence_spin_splitting_coefficient_α_eV_Å": "under 0.05", "conduction_spin_splitting_meV": 0}, "structure": {"cell": {"a": 8.474, "b": 5.972, "c": 13.293, "beta": 90.31}, "sites": [["C", "2a", 0.028, 0, 0.3054], ["C", "2a", 0.0613, 0.8364, 0.3781], ["C", "2a", 0.0641, 0.4535, 0.7842], ["C", "2a", 0.093, 0.2135, 0.3194], ["C", "2a", 0.1235, 0.0571, 0.9655], ["C", "2a", 0.1574, 0.8816, 0.4595], ["C", "2a", 0.1907, 0.2616, 0.4], ["C", "2a", 0.2008, 0.24, 0.9034], ["C", "2a", 0.2275, 0.0953, 0.4722], ["C", "2a", 0.3069, 0.6475, 0.1686], ["C", "2a", 0.3515, 0.9683, 0.6285], ["C", "2a", 0.373, 0.3643, 0.5756], ["C", "2a", 0.3742, 0.2009, 0.8814], ["C", "2a", 0.3841, 0.8486, 0.1892], ["C", "2a", 0.3892, 0.4747, 0.1225], ["C", "2a", 0.4524, 0.0014, 0.9029], ["C", "2a", 0.4583, 0.374, 0.8357], ["H", "2a", 0.0086, 0.6718, 0.3702], ["H", "2a", 0.0002, 0.1006, 0.9785], ["H", "2a", 0.0655, 0.3445, 0.2653], ["H", "2a", 0.0853, 0.5992, 0.8334], ["H", "2a", 0.1257, 0.8983, 0.9248], ["H", "2a", 0.1753, 0.7526, 0.5155], ["H", "2a", 0.1822, 0.0329, 0.038], ["H", "2a", 0.1938, 0.3993, 0.9453], ["H", "2a", 0.1835, 0.6285, 0.1877], ["H", "2a", 0.2438, 0.9324, 0.6709], ["H", "2a", 0.2369, 0.4294, 0.4073], ["H", "2a", 0.2771, 0.4569, 0.6121], ["H", "2a", 0.3212, 0.9841, 0.2257], ["H", "2a", 0.3308, 0.3173, 0.1062], ["H", "2a", 0.3949, 0.8132, 0.595], ["H", "2a", 0.3916, 0.8652, 0.9402], ["H", "2a", 0.3983, 0.5303, 0.8184], ["H", "2a", 0.4402, 0.0292, 0.6812], ["H", "2a", 0.409, 0.4551, 0.5084], ["H", "2a", 0.4738, 0.3594, 0.6266], ["N", "2a", 0.1148, 0.2592, 0.8084], ["N", "2a", 0.3264, 0.1372, 0.5514]], "relaxed_in": "r²SCAN+rVV10", "starting_structure": "a measured one from the Crystallography Open Database"}, "ground_state": {"method": "r²SCAN+rVV10", "program": "dft", "energy_above_hull_meV_per_atom": 149, "magnetic_order": "none"}, "notes_on_the_results": {"notes": ["Without the coupling, neither edge is a threefold level that lies clear of the other bands, so no split-off energy is given.", "Spins at the valence edge: the band's two branches lie within 1 meV of each other. Near the zone-boundary point k = (0, 0, 0.5) they have no splitting that is linear in k, or one with a coefficient under 0.05 eV Å.", "Spins at the conduction edge: the band's two branches lie within 1 meV of each other. The edge is a valley away from the k-points at which time reversal makes them meet, so it has no linear coefficient.", "The remaining notes are on the crystal's structure and ground state.", "Its volume ends 5% smaller than in the measured structure from which it began. The calculation leaves out thermal and zero-point expansion."]}, "run_times": {"this_property": ["r²SCAN single point, 2 runs (78 atoms): 7 s (18 k-points) and 32 s (60 k-points) on 16 vCPUs.", "r²SCAN single point with band energies, 2 runs (78 atoms, 18 k-points): 53 s (bands at 89 k-points) and 74 s (bands at 54 k-points) on 16 vCPUs.", "r²SCAN+SOC single point with band energies (78 atoms, 18 k-points, with a search for the band edges over many further k-points): 3.6 min on 16 vCPUs (Intel Xeon).", "Together these used 1.7 vCPU-hours."]}}